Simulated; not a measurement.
{"formula": "GdSb2", "space_group": "Cmce", "property": "Mössbauer parameters", "of": {"nucleus": "155Gd"}, "method": {"name": "r²SCAN+rVV10", "program": "dft", "known_error": "In our tests its isomer shifts missed 17 measured ones by 0.02 mm/s on average, of a range of 0.7."}, "notes": ["The parameters are for atoms at rest. Velocities are for the γ ray of 86.5 keV. The coupling is eQVzz, for the ground level's tabulated quadrupole moment Q of +1270 mb (Stone, IAEA, INDC(NDS)-0833, 2021).", "The isomer shift is against a source in SmPd₃, from the density at the nucleus by a straight line that is fitted to the measured shifts of 17 sites. Thirteen of those sites are in closely related silicides, and none is in an oxide. In our tests on three metals, Vzz was 0.4 to 1.6 times the measured one.", "Spin–orbit coupling is left out, which can move the gradients at and beside Gd and Sb. In our tests it moved some heavy elements' by next to nothing, and Bi's in Bi₂Se₃ by over half.", "The gradients are those of the magnetic state, whose order, uneven filling of the orbitals or slight distortion can give a site a gradient or an asymmetry that the structure's symmetry forbids."], "caution": "Some of these results are doubtful; see the notes after them.", "structure": {"cell": {"a": 6.162, "b": 6.027, "c": 18.042}, "sites": [["Gd", "8f", 0, 0.1435, 0.1104], ["Sb", "8e", 0.25, 0.3763, 0.25], ["Sb", "8f", 0, 0.1383, 0.4367]], "relaxed_in": "r²SCAN+rVV10", "starting_structure": "a calculated one from the Open Quantum Materials Database"}, "values": {"sites": {"Gd": {"isomer_shift_mm_per_s": 0.61, "quadrupole_coupling_mm_per_s": 1.97, "Vzz_1e21_V_per_m2": 4.48, "asymmetry": 0.59, "Vzz_axis": "at 78° to its shortest bond (to Sb)"}}}, "ground_state": {"method": "r²SCAN+rVV10", "program": "dft", "energy_above_hull_meV_per_atom": 14, "magnetic_order": "antiferromagnetic"}, "notes_on_the_results": {"notes": ["At Gd, a coarser mesh of k-points changes the quadrupole coupling by 0.15 mm/s.", "No hyperfine field is given, since in our tests at Eu and Gd its contact part was 3 to 8 times the whole measured field.", "The remaining notes are on the crystal's structure and ground state.", "r²SCAN+rVV10 can choose the wrong magnetic order in a metal."]}, "run_times": {"this_property": ["r²SCAN+rVV10 single point with electric field gradients, 2 runs (24 atoms, spin-polarised): 3.2 min (128 k-points) and 13 min (312 k-points) on 16 vCPUs (AMD EPYC)."]}}